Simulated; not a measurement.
{"formula": "CdZn4Se4S", "space_group": "Imm2", "property": "effective masses", "method": {"name": "r²SCAN without spin–orbit coupling or phonons, as the bare bands' conductivity masses, averaged over each edge's carriers at 300 K", "program": "The DFT code and BoltzTraP2 26.3.1", "known_error": "In our tests against HSE06 with spin–orbit coupling, r²SCAN's mean masses were 8% off for the electrons of 12 semiconductors and 13% off for the holes of nine, which were mostly too light."}, "notes": ["A carrier's mass is the harmonic mean over directions.", "The distance to the next band is the least at one k-point, among the states within 0.1 eV of the edge.", "The remaining notes are on the crystal's structure and ground state.", "The gap in r²SCAN is typically 20 to 30% too narrow, by our tests."], "structure": {"cell": {"a": 4.029, "b": 20.111, "c": 5.722}, "sites": [["Cd", "2a", 0, 0, 0], ["Zn", "4d", 0, 0.203, 0.0214], ["Zn", "4d", 0, 0.4007, 0.0199], ["Se", "4d", 0, 0.1049, 0.276], ["Se", "4d", 0, 0.3016, 0.2744], ["S", "2b", 0, 0.5, 0.2311]], "relaxed_in": "r²SCAN", "starting_structure": "a calculated one from the Materials Project"}, "values": {"electron_mass_mₑ": 0.14, "electron_masses_by_direction_mₑ": {"along a": 0.14, "along c": 0.14, "along b": 0.14}, "electron_density_of_states_mass_mₑ": 0.13, "effective_density_of_conduction_states_at_300_K_per_cm3": 1.2e+18, "conduction_bottom_at": "Γ", "distance_to_the_next_conduction_band_eV": 1.93, "hole_mass_mₑ": 0.71, "hole_masses_by_direction_mₑ": {"along a": 0.51, "along c": 0.72, "along b": 1.1}, "hole_density_of_states_mass_mₑ": 1.3, "effective_density_of_valence_states_at_300_K_per_cm3": 3.9e+19, "valence_top_at": "Γ", "distance_to_the_next_valence_band_eV": 0.0}, "ground_state": {"method": "r²SCAN", "program": "dft", "energy_above_hull_meV_per_atom": 13, "magnetic_order": "none"}, "run_times": {"this_property": ["r²SCAN single point with band energies (10 atoms, 40 k-points, bands at 49 k-points): 23 s on 4 vCPUs (AMD EPYC).", "r²SCAN single point with band energies, 5 runs (10 atoms, 40 k-points): from 17 s (bands at 166 k-points) to 35 s (bands at 320 k-points) on 16 vCPUs, summing to 2.4 min.", "BoltzTraP2, band interpolation and Boltzmann transport (10 atoms, 5 bands, 697 irreducible k-points): 15 s on 4 vCPUs (Intel Xeon).", "Together these used 40 vCPU-minutes."]}}